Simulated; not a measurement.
{"formula": "Cu2HgSiTeS3", "space_group": "Cm", "property": "Seebeck coefficient against doping and temperature", "of": {"carriers": "holes"}, "method": {"name": "Boltzmann equation at a constant relaxation time, on r²SCAN's bands with spin–orbit coupling", "program": "The DFT code and BoltzTraP2 26.3.1", "known_error": "In our tests on 18 doped crystals with gaps under 1 eV in r²SCAN, it missed 76 measured coefficients by 24 μV/K in the median, and nine in ten by under 100."}, "notes": ["BoltzTraP2 interpolated the bands from 592 k-points that symmetry leaves distinct, and misses further points near the edges by about 1 meV.", "The undoped values hang on the gap, and the coefficient above all on the assumption that electrons and holes have the same relaxation time. At 300 K they hold only for a perfect crystal, since a real one's defects can outnumber so few carriers. At 300 K the coefficient can be tens of μV/K off, since the sums count no state over 18 kT from the Fermi level.", "Each mass is that of one parabolic band with as many holes and the same conductivity or Seebeck coefficient. Those are of the holes alone, and count the undoped crystal's own among them.", "The values without an axis are for grains of all orientations side by side. In so low a symmetry the axes are the conductivity's principal ones, which are found anew at each doping and temperature.", "While one sign of carrier conducts, the coefficient depends on how the relaxation time changes with energy, and not on its length. The second set of values has scattering in proportion to the density of states, which in doped crystals missed measurements by more, nearly always falling short, and sometimes had the wrong sign.", "Doping only moves the Fermi level in the static crystal's bands, which is crude at 10²¹ per cm³. Phonon drag and polarons are left out, and whether the crystal can be so doped or so heated isn't calculated.", "The remaining notes are on the crystal's structure and ground state.", "r²SCAN puts Cu's and Ag's filled d levels too high, so such a compound's gap is typically 0.6 to 1.1 eV too narrow, and can close."], "caution": "Some of these results are doubtful; see the notes after them.", "values": {"net_doping_per_cm3": [1e+18, 1e+19, 1e+20, 1e+21], "seebeck_coefficient_microvolt_per_K": {"300 K": [603, 406, 215, 76], "600 K": [282, 496, 308, 134], "900 K": [-165, 156, 351, 174]}, "seebeck_coefficient_with_scattering_by_density_of_states_microvolt_per_K": {"300 K": [546, 348, 159, 35], "600 K": [-428, 298, 242, 78], "900 K": [-295, -313, 168, 114]}, "seebeck_coefficient_by_axis_microvolt_per_K": {"best conducting": {"300 K": [606, 408, 218, 76], "600 K": [396, 499, 308, 131], "900 K": [-99, 235, 349, 166]}, "second": {"300 K": [590, 392, 200, 63], "600 K": [240, 478, 290, 122], "900 K": [-264, 79, 341, 169]}, "third": {"300 K": [654, 456, 264, 105], "600 K": [-2, 531, 359, 174], "900 K": [-134, 61, 386, 214]}}, "conductivity_over_relaxation_time_1e18_per_ohm_m_s": {"300 K": [0.034, 0.34, 3.3, 26], "600 K": [0.045, 0.28, 2.7, 23], "900 K": [0.49, 0.44, 2.3, 20]}, "conductivity_over_relaxation_time_by_axis_1e18_per_ohm_m_s": {"best conducting": {"300 K": [0.059, 0.59, 5.8, 47], "600 K": [0.072, 0.5, 4.8, 42], "900 K": [0.66, 0.68, 4.0, 35]}, "second": {"300 K": [0.036, 0.36, 3.4, 22], "600 K": [0.042, 0.26, 2.5, 19], "900 K": [0.53, 0.39, 2.0, 16]}, "third": {"300 K": [0.0066, 0.067, 0.71, 9.2], "600 K": [0.022, 0.085, 0.85, 9.3], "900 K": [0.29, 0.24, 0.91, 9.1]}}, "undoped_seebeck_coefficient_microvolt_per_K": {"300 K": -499, "600 K": -265, "900 K": -194}, "undoped_seebeck_coefficient_with_scattering_by_density_of_states_microvolt_per_K": {"300 K": -841, "600 K": -422, "900 K": -288}, "undoped_seebeck_coefficient_by_axis_microvolt_per_K": {"best conducting": {"300 K": -275, "600 K": -164, "900 K": -136}, "second": {"300 K": -608, "600 K": -374, "900 K": -282}, "third": {"300 K": -687, "600 K": -278, "900 K": -159}}, "undoped_conductivity_over_relaxation_time_1e18_per_ohm_m_s": {"300 K": 0.00011, "600 K": 0.052, "900 K": 0.53}, "undoped_conductivity_over_relaxation_time_by_axis_1e18_per_ohm_m_s": {"best conducting": {"300 K": 0.00012, "600 K": 0.065, "900 K": 0.69}, "second": {"300 K": 0.00012, "600 K": 0.057, "900 K": 0.58}, "third": {"300 K": 8e-05, "600 K": 0.034, "900 K": 0.31}}, "undoped_carriers_of_each_sign_per_cm3": {"300 K": 650000000000000.0, "600 K": 3.8e+17, "900 K": 4.5e+18}, "fermi_level_below_the_valence_band_top_eV": {"300 K": [-0.12, -0.06, 0.01, 0.13], "600 K": [-0.29, -0.18, -0.05, 0.1], "900 K": [-0.38, -0.31, -0.14, 0.06]}, "conductivity_mass_in_electron_masses": {"300 K": [0.83, 0.83, 0.86, 1.1], "600 K": [1.0, 1.0, 1.0, 1.2], "900 K": [1.2, 1.2, 1.2, 1.4]}, "seebeck_mass_in_electron_masses": {"300 K": [2.3, 2.3, 2.4, 2.6], "600 K": [2.5, 2.5, 2.5, 2.6], "900 K": [2.5, 2.5, 2.5, 2.5]}, "highest_power_factor_over_relaxation_time_1e10_W_per_m_K2_s": {"300 K": 18, "600 K": 43, "900 K": 61}, "doping_at_that_power_factor_per_cm3": {"300 K": 3e+20, "600 K": 7e+20, "900 K": 1e+21}, "seebeck_coefficient_at_that_power_factor_microvolt_per_K": {"300 K": 135, "600 K": 155, "900 K": 174}, "gap_of_these_bands_eV": 0.53}, "structure": {"cell": {"a": 8.026, "b": 7.975, "c": 6.559, "beta": 125.86}, "sites": [["Cu", "4b", 0, 0.2242, 0], ["Hg", "2a", 0.4974, 0, 0.4831], ["Si", "2a", 0.9566, 0, 0.454], ["Te", "2a", 0.341, 0, 0.7563], ["S", "2a", 0.8876, 0, 0.7272], ["S", "4b", 0.348, 0.2834, 0.2122]], "relaxed_in": "r²SCAN", "starting_structure": "a calculated one from the Open Quantum Materials Database"}, "ground_state": {"method": "r²SCAN", "program": "dft", "energy_above_hull_meV_per_atom": 91, "magnetic_order": "none"}, "notes_on_the_results": {"notes": ["The undoped crystal's own electrons and holes change the coefficient by 10 μV/K or more up to 10¹⁸ per cm³ at 600 K and up to 10¹⁹ at 900 K, and the second set's often at heavier doping and lower temperature too. Those values, of which some even have their sign reversed, hang on the gap, and on giving electrons and holes the same relaxation time. r²SCAN usually makes a gap too narrow. HSE06 gives these bands a gap of 1.21 eV.", "The bands have a gap of 0.53 eV, against a gap of 0.52 eV without spin–orbit coupling.", "Within 0.3 eV of their top, the valence bands have maxima at the zone-boundary point k = (1, 0, −0.5) (one valley), at Γ (one valley), at Γ (one valley, 0.11 eV lower) and at Γ (one valley, 0.23 eV lower). Here k is in the reciprocal axes of the conventional cell. Valleys with a barrier of under 15 meV between them count as one.", "The highest power factor is sought among the dopings of 10¹⁷ to 10²¹ per cm³ that give the coefficient the carriers' own sign, and leave the Fermi level within 0.5 eV of the gap. At 900 K it is still rising at one of those limits."]}, "run_times": {"this_property": ["r²SCAN+SOC single point with band energies, 4 runs (8 atoms, 5×5×5 k-mesh): from 18 s (bands at 72 k-points) to 64 s (bands at 270 k-points) on 16 vCPUs (AMD EPYC), summing to 2.6 min.", "BoltzTraP2, band interpolation and Boltzmann transport (8 atoms, 12 bands, 592 irreducible k-points): 48 s on 4 vCPUs (AMD EPYC).", "BoltzTraP2, band interpolation and search for valleys (8 atoms, 12 bands, 592 irreducible k-points): 42 s on 4 vCPUs (AMD EPYC).", "Together these used 47 vCPU-minutes."]}}